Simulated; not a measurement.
{"formula": "Sc6Ge2BiSe3", "space_group": "C2/m", "property": "optical response and colour of a metal", "method": {"name": "r²SCAN", "program": "dft", "known_error": "In our tests on 21 metals, its reflectance near 633 nm missed the measured one by 4 percentage points in the median, but by 19 to 28 in copper, TiN and AuAl₂, and in an earlier test by 38 in VN."}, "notes": ["The spectrum is that of independent particles, without local fields or spin–orbit coupling. The free electrons' damping isn't calculated, but taken as 0.1 eV. The transitions between bands are smeared by 0.1 eV, and their lifetimes, which would smooth peaks and dips, are left out.", "A reflectance is a flat surface's at normal incidence, and the colour is that of its mirror reflection in daylight. They and ε are means over polarisations. The film is free-standing and has that mean ε, and the sunlight is AM1.5G. The sphere is far smaller than the wavelength, and a value for a range is a mean over photon energy.", "The lowest plasmon is taken as the first energy at which ε₁ rises through zero with an ε₂ under 2, or under 5 if that zero is sharp. The strongest peak of energy loss can lie far higher. Over 8 eV ε₁ often grazes zero, so the plasmon can be many eV wide, and another zero could have counted. Its energy hasn't been tested against measurement."], "values": {"unscreened_plasma_energy_of_free_electrons_eV": 2.98, "least_unscreened_plasma_energy_over_polarisations_eV": 2.8, "polarisation_of_plasmon_and_onset": "in the direction in which the crystal conducts best", "lowest_plasmon_eV": 17.02, "interband_onset_eV": null, "reflectance_percent": {"450 nm": 40, "550 nm": 40, "633 nm": 43, "650 nm": 44}, "permittivity_at_633_nm": {"ε1": 5.5, "ε2": 14}, "interband_ε2": {"0.5 eV": 1.8, "0.75 eV": 4.7, "1 eV": 9.4, "1.25 eV": 13, "1.5 eV": 14, "2 eV": 14, "3 eV": 11, "5 eV": 8.3}, "colour_CIELAB": {"L*": 70, "a*": 2, "b*": 1, "C*": 3}, "sunlight_absorbed_by_an_opaque_piece_percent": 58, "daylight_through_a_10_nm_film_percent": 34, "width_of_hyperbolic_range_eV": 0.0, "absorption_of_a_small_sphere_in_water_um2_per_um3": {"400 to 700 nm": 15, "700 to 1350 nm": 5.0}, "mean_interband_ε2_from_800_to_2500_nm": 9.1}, "structure": {"cell": {"a": 17.244, "b": 3.94, "c": 7.95, "beta": 103.36}, "sites": [["Sc", "4i", 0.1716, 0, 0.5764], ["Sc", "4i", 0.1734, 0, 0.1038], ["Sc", "4i", 0.493, 0, 0.7326], ["Ge", "4i", 0.3325, 0, 0.664], ["Bi", "2a", 0, 0, 0], ["Se", "2c", 0, 0, 0.5], ["Se", "4i", 0.3356, 0, 0.1663]], "relaxed_in": "r²SCAN", "starting_structure": "a calculated one from the Alexandria database"}, "ground_state": {"method": "r²SCAN", "program": "dft", "energy_above_hull_meV_per_atom": 35, "magnetic_order": "none"}, "notes_on_the_results": {"notes": ["The free electrons' plasma energy is 2.98 eV (3.2 along b, 2.9 at 46° from a and 2.8 at 32° from c). The plasmon is given for light polarised in the direction in which the crystal conducts best. That polarisation's ε₁ first rises through zero at 0.67 eV, but with an ε₂ of 7.7 that is too damped to count as a plasmon. The lowest zero that is sharp, or has little loss, is the plasmon at 17.02 eV.", "Up to 8 eV, the mean ε₂ of the transitions between bands has local peaks of 15 at 1.8 eV and 6.0 at 7.6 eV. For light polarised in the direction in which the crystal conducts best, the ε₂ of the transitions between bands is already over 1 at 0.3 eV, the lowest energy that is looked at, so no onset is given. A clear window, in which it stays under 1 just above the plasmon, is looked for only where the plasmon lies under 5 eV.", "At 633 nm, depending on the polarisation, the reflectance runs from 41 to 46%, a contrast of 5 points.", "Between 0.5 and 5 eV, a small sphere of it in water absorbs with its most prominent peak at 0.64 eV, where its cross-section for each volume is 9.6 μm² per μm³ and ε is −4.2 + 5.0i for the polarisation that absorbs most. By 5 eV that cross-section has risen further, to 47. The sphere's plasmon needs ε₁ near −3.5 and a small ε₂.", "From 5.50 eV to 6.15 eV, ε₁ is negative for one polarisation and positive for another, and that is the widest of several such stretches. But to count as hyperbolic it has to be larger in size than ε₂ in both, and no such range is 0.05 eV wide. Within that stretch it comes nearest at 5.65 eV, where ε is −0.74 + 8.3i along b and 0.65 + 7.4i at 35° from c."]}, "run_times": {"this_property": ["r²SCAN single point with independent-particle optics (12 atoms, 270 k-points, 185 bands, k·p interpolation between the k-points): 95 s on 16 vCPUs (AMD EPYC)."]}}